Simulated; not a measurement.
{"formula": "MnTi(SO4)3", "space_group": "R3c", "property": "refractive index and optical absorption", "method": {"name": "r²SCAN+U by independent particles, moved to HSE06's gap, without excitons, local fields, phonons or spin–orbit coupling", "program": "dft", "known_error": "We have no test on magnets, and in our tests on 54 other crystals with direct gaps over 1.2 eV, it missed the refractive index measured below the gap by 3% on average."}, "notes": ["In a magnet one shift for all transitions is crude, and those within an ion's own shell, which colour many such crystals, are missing.", "The onsets share the error of HSE06's gap. In our tests on 44 magnetic insulators of 3d metals, HSE06 missed the measured gap, mostly an edge of absorption, by 0.7 eV on average, and was usually too wide.", "Coordinates of k are in the reciprocal axes of the conventional cell.", "The remaining notes are on the crystal's structure and ground state.", "In our tests on oxides of divalent Mn or Ni, the gap in r²SCAN with a U was mostly too narrow, by up to 1.8 eV.", "r²SCAN+U can choose the wrong magnetic order, or give one to a crystal that really has none."], "structure": {"cell": {"a": 8.246, "c": 23.972}, "sites": [["Mn", "6a", 0, 0, 0.0097], ["Ti", "6a", 0, 0, 0.2057], ["S", "18b", 0.054, 0.3718, 0.2761], ["O", "18b", 0.039, 0.2352, 0.9616], ["O", "18b", 0.0778, 0.229, 0.5675], ["O", "18b", 0.0808, 0.2175, 0.2531], ["O", "18b", 0.1873, 0.446, 0.3249]], "relaxed_in": "r²SCAN+U (U = 1.7 eV on Mn and 1.4 eV on Ti)", "starting_structure": "a guess, made by putting other elements into another crystal's structure, and relaxing or resizing it with learned potentials"}, "values": {"refractive_index_at_long_wavelengths": 1.75, "electronic_permittivity": 3.06, "refractive_index_at_589_nm": 1.82, "refractive_index_at_589_nm_by_polarisation": {"across c": 1.81, "along c": 1.84}, "birefringence_at_long_wavelengths": 0.018, "birefringence_at_589_nm": 0.028, "abbe_number": 10, "onset_of_direct_absorption_at_1_per_μm_eV": 2.87, "onset_above_band_gap_eV": 0.0, "onset_of_direct_absorption_at_10_per_μm_eV": 2.93, "direct_absorption_at_589_nm_per_μm": 0, "efficiency_of_an_ideal_solar_cell_0.5_μm_thick_by_direct_absorption_percent": 3.9}, "ground_state": {"method": "r²SCAN+U", "program": "dft", "energy_above_hull_meV_per_atom": 0, "magnetic_order": "antiferromagnetic"}, "notes_on_the_results": {"notes": ["Every transition is moved up by 0.96 eV, which makes the least direct gap 2.87 eV, as in HSE06. That is also its band gap.", "The transition across r²SCAN+U's least direct gap, at the zone-boundary point k = (0, 0.5, 1), is weak: its Kane energy 2|p|²/m is 0.03 eV, as a mean over polarisations (0.03 across c and 0.04 along c). No transition at that point up to 3.0 eV higher has a mean Kane energy of 1 eV. But absorption is strong just above that gap, so the transition across the least direct gap doesn't describe the edge.", "Up to 10 eV, the mean ε₂, smoothed, has peaks of 1.2 at 3.0 eV, 3.9 at 4.6 eV, 1.5 at 6.3 eV and 1.5 at 8.4 eV.", "Sunlight (AM1.5G) offers 2.6 mA/cm² above the band gap of 2.87 eV, of which a film 500 nm thick on a mirror, with no reflection at its front, absorbs 1.6. With only the radiative loss of a perfect absorber with that gap, a film's efficiency would be 3.9%."]}, "run_times": {"this_property": ["HSE06 single point with band energies (34 atoms, 16 k-points, bands at 3 k-points, spin-polarised): 2.1 min on 16 vCPUs (AMD EPYC).", "r²SCAN+U single point with independent-particle optics, 2 runs (34 atoms, 108 k-points, spin-polarised): 1.7 min (1 k-point for the optics, 68 empty bands) and 44 min (121 empty bands) on 16 vCPUs (AMD EPYC).", "Together these used 13 vCPU-hours."]}}